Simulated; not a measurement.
{"series": "Knocking atoms off bare Si(100), with buckled dimers (p(2×2)), then modified (added HBr: 1 in the cell, or 0.8 per nm²), along the normal", "what_changes": "the kicked atoms", "about": "These values are gathered from the members' own records, and the series may have further members that aren't given here. A pair of members is compared in the methods that have both. The methods disagree on it if two put it in opposite orders, each by more than any stated margin, and it's otherwise too close to tell if one is within that margin. Signs are counted likewise. A percentage is null where the mean size is within the margin. Agreement between methods doesn't show that they're right.", "quantities": [{"quantity": "the least kick that takes it off, in eV", "methods_and_checks": ["Molecular dynamics in r²SCAN in VASP, on few k-points, with each threshold found to within 3%. Where surfaces are compared, each has one site, chosen for its few bonds to the host, and beside a foreign atom if any is. It needn't be the easiest site. A group's atoms all get the same velocity, and the threshold for a recoil of just one of them could be quite different. A sample was searched again in other functionals. Three thresholds in r²SCAN were checked against electron-beam damage. A threshold's largest part is the energy to free an atom, which was checked by 24 elements' cohesive energies, without zero-point or spin–orbit terms. In r²SCAN those are a mean of 0.36 eV (6%) off, and the differences between elements 0.51 eV (25%), of which 94% have the right sign. The three thresholds meet the marks that were set beforehand, but those differences miss theirs, of 20%, so a comparison between elemental solids is rough."], "members": [{"member": "Br from atom 73, with 1 bond to Si", "r²SCAN": 4.77}, {"member": "H from atom 72, with 1 bond to Si", "r²SCAN": 3.59}, {"member": "SiBr from atom 66, with 3 bonds to Si", "note": "A weaker kick tears the group apart, so this doesn't show how strongly its leading atom is held. Its own record lists doubts.", "r²SCAN": 17.4}, {"member": "SiH from atom 71, with 3 bonds to Si", "r²SCAN": 7.96}]}, {"quantity": "the frozen removal energy, in eV", "methods_and_checks": ["In VASP, on few k-points. The energy to take the kicked atoms far away with every atom frozen, theirs and the slab's, as single points on the r²SCAN structure. The slab and the free atoms are each neutral, and each the lowest that a few starting spins led to. The other methods start from r²SCAN's electronic states, and only rVV10 has long-range dispersion. Nothing relaxes, so it's more than a desorption energy. It can't be measured."], "members": [{"member": "Br from atom 73, with 1 bond to Si", "r²SCAN": 3.64, "r²SCAN+rVV10": 3.75, "PBEsol": 3.81, "RPBE": 3.31, "HSE06": 3.6}, {"member": "H from atom 72, with 1 bond to Si", "r²SCAN": 3.48, "r²SCAN+rVV10": 3.5, "PBEsol": 3.47, "RPBE": 3.32, "HSE06": 3.48}, {"member": "SiBr from atom 66, with 3 bonds to Si", "note": "Its own record lists doubts.", "r²SCAN": 6.35, "r²SCAN+rVV10": 6.58, "PBEsol": 6.3, "RPBE": 5.54, "HSE06": 6.42}, {"member": "SiH from atom 71, with 3 bonds to Si", "r²SCAN": 6.72, "r²SCAN+rVV10": 6.88, "PBEsol": 6.63, "RPBE": 5.91, "HSE06": 6.91}], "agreement": {"margin": 0.1, "all methods": {"on_each_member's_sign": {"agree": 4, "disagree": 0}, "on_each_pair's_order": {"agree": 5, "disagree": 0, "too_close_to_tell": 1}}, "r²SCAN+rVV10 against r²SCAN": {"on_each_member's_sign": {"agree": 4, "disagree": 0}, "on_each_pair's_order": {"agree": 6, "disagree": 0}, "mean_difference": 0.13, "mean_absolute_difference_as_percent_of_the_mean_size": 2.6, "mean_absolute_difference_in_changes_between_members_as_percent_of_their_mean_size": 5.5}, "PBEsol against r²SCAN": {"on_each_member's_sign": {"agree": 4, "disagree": 0}, "on_each_pair's_order": {"agree": 6, "disagree": 0}, "mean_difference": 0.005, "mean_absolute_difference_as_percent_of_the_mean_size": 1.6, "mean_absolute_difference_in_changes_between_members_as_percent_of_their_mean_size": 6.6}, "RPBE against r²SCAN": {"on_each_member's_sign": {"agree": 4, "disagree": 0}, "on_each_pair's_order": {"agree": 5, "disagree": 0, "too_close_to_tell": 1}, "mean_difference": -0.527, "mean_absolute_difference_as_percent_of_the_mean_size": 10.5, "mean_absolute_difference_in_changes_between_members_as_percent_of_their_mean_size": 19.5}, "HSE06 against r²SCAN": {"on_each_member's_sign": {"agree": 4, "disagree": 0}, "on_each_pair's_order": {"agree": 6, "disagree": 0}, "mean_difference": 0.055, "mean_absolute_difference_as_percent_of_the_mean_size": 1.5, "mean_absolute_difference_in_changes_between_members_as_percent_of_their_mean_size": 6.1}}}]}